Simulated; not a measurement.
{"formula": "BaCa2YPd", "space_group": "P4/mmm", "property": "electric field gradients and quadrupole couplings", "method": {"name": "r²SCAN", "program": "our DFT code", "known_error": "In our tests on 74 crystals, 83 quadrupole couplings of various elements lay typically 10% from the measured ones, and within 25% four times in five, though small ones can be far off."}, "notes": ["The gradients are for atoms at rest. Vzz is the tensor's principal value of largest size. A coupling is the size of eQVzz/h, for the isotope's tabulated quadrupole moment Q (Stone, IAEA, INDC(NDS)-0833, 2021).", "The gradient at Pd is what is left of large parts that cancel. In our repeats of gradients over 0.3 × 10²¹ V/m² that passed our other checks, our DFT code's and VASP's sizes differed by over a quarter at 3 of 36 sites of Pd and 12 of 55 of Pt."], "caution": "Some of these results are doubtful; see the notes after them.", "values": {"sites": {"Ba": {"Vzz_1e21_V_per_m2": 2.69, "asymmetry": 0.0, "Vzz_axis": "along c", "isotope": "137Ba", "quadrupole_coupling_size_MHz": 15.4, "highest_NQR_line_MHz": 7.69}, "Ca": {"Vzz_1e21_V_per_m2": -5.24, "asymmetry": 0.1, "isotope": "43Ca", "quadrupole_coupling_size_MHz": 5.17, "highest_NQR_line_MHz": 1.11}, "Y": {"Vzz_1e21_V_per_m2": -8.72, "asymmetry": 0.0}, "Pd": {"Vzz_1e21_V_per_m2": 15.2, "asymmetry": 0.0, "isotope": "105Pd", "quadrupole_coupling_size_MHz": 242, "highest_NQR_line_MHz": 72.6}}}, "structure": {"cell": {"a": 5.855, "c": 5.477}, "sites": [["Ba", "1a", 0, 0, 0], ["Ca", "2e", 0, 0.5, 0.5], ["Y", "1c", 0.5, 0.5, 0], ["Pd", "1d", 0.5, 0.5, 0.5]], "relaxed_in": "r²SCAN", "starting_structure": "a calculated one from the Alexandria database"}, "ground_state": {"method": "r²SCAN", "program": "our DFT code", "energy_above_hull_meV_per_atom": 91, "magnetic_order": "none"}, "notes_on_the_results": {"notes": ["At Ca, Y and Pd, a coarser mesh of k-points may change the gradient by up to a quarter, or by 0.04 × 10²¹ V/m² where it is small."]}, "run_times": {"this_property": ["Our DFT code, r²SCAN single point with electric field gradients, 2 runs (5 atoms): 14 s (972 k-points) and 25 s (2,000 k-points) on 4 vCPUs (AMD EPYC)."]}}